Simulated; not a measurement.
{"formula": "LaCoGe3", "space_group": "I4mm", "property": "sound speeds, the Debye temperature, and rough estimates of the thermal conductivity", "method": {"name": "Christoffel's equation for sound, starting from the crystal as relaxed in revTPSS", "program": "VASP 6.6.1", "run_in": "revTPSS", "by_quantity": ["Debye temperature, longitudinal speed of sound, transverse speed of sound: revTPSS, from the elastic constants"], "in_general": "The elastic constants, from strained cells in the ground state's own method, give the speeds and the Debye temperature. Cahill's model gives the conductivity of a glass, and Slack's formula a rough one for the crystal, with no scattering calculated and the anharmonicity guessed from Poisson's ratio. In our test on 51 measured crystals, with r²SCAN's elastic constants, Slack's was typically off by a factor of 2.6, either way. The ground state's own program gives the stresses. Our own scripts fit the elastic constants to them, and apply the published formulas."}, "values": {"longitudinal_sound_speed_of_a_polycrystal_in_km/s": 5.02, "shear_sound_speed_of_a_polycrystal_in_km/s": 2.88, "Debye_mean_of_the_sound_speeds_in_km/s": 3.19, "highest_sound_speed_in_any_direction_in_km/s": 5.13, "lowest_sound_speed_in_any_direction_in_km/s": 2.77, "acoustic_impedance_of_a_polycrystal_in_MRayl": 38.3, "Debye_temperature_from_the_elastic_constants_in_K": 362, "least_lattice_thermal_conductivity_at_300_K_by_Cahill's_model_in_W/(m_K)": 0.79, "lattice_thermal_conductivity_at_300_K_by_Slack's_formula_in_W/(m_K)": null}, "structure": {"cell": {"a": 4.31, "c": 9.756}, "sites": [["La", "2a", 0, 0, 0], ["Co", "2a", 0, 0, 0.3362], ["Ge", "2a", 0, 0, 0.5704], ["Ge", "4b", 0, 0.5, 0.2432]], "relaxed_in": "revTPSS", "starting_structure": "a measured one from the Crystallography Open Database"}, "notes_on_the_results": {"notes": ["Sound, from the elastic constants by VASP's revTPSS: in a polycrystal 5.02 km/s lengthwise and 2.88 in shear, from a bulk modulus of 108 GPa, a shear modulus of 63.0 GPa and a density of 7.62 g/cm³. Its acoustic impedance is 38.3 MRayl.", "The three waves' speeds in km/s are 5.13, 2.99 and 2.77 along a; 4.93, 2.77 and 2.77 along c. Over all directions they range from 2.77 to 5.13.", "Debye temperature: 362 K, from a mean speed of 3.19 km/s, which is over the single crystal's directions and weights the slowest waves most.", "Cahill's model gives 0.79 W/(m K) at 300 K for the conductivity that its lattice would have as a glass, which is roughly the least that it could have.", "In revTPSS it is a metal, whose electrons carry and scatter heat, so Slack's estimate is left out."]}, "run_times": {"this_calculation": ["The learned potential PET-OMat, finite-difference Hessian to precondition DFT's relaxation, 4 runs (5 atoms): 9 to 10 s each on 4 vCPUs (AMD EPYC), summing to 37 s.", "VASP, revTPSS relaxation in a fixed cell for the elastic constants, 4 runs (5 atoms, 16×16×16 k-mesh, 3 steps): 15 to 94 min each on 32 vCPUs, summing to 2.9 h.", "Together these used 93 vCPU-hours."]}}